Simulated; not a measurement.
{"formula": "Ag3CoBr2Cl6", "space_group": "P-1", "property": "magnetic ground state among collinear orders", "method": {"name": "r²SCAN+U (U = 2.3 eV on Co)", "program": "dft", "known_error": "On oxides and halides with a U in our tests, it told rightly whether a magnet has a net moment or is an antiferromagnet in 158 of 184, missed measured ordered moments by 0.3 μB on average, and gave an order to 10 of 11 that really have none. Its competing phases and elements may have used any of our builds. Put on one zero, their energies agreed within 0.13 meV per atom in nine of ten, but about one magnetic run in fifty ended in another state."}, "notes": ["The moments are spins alone, and a site's is that within a sphere whose radius is about 0.4 of its atom's shortest bond.", "A label such as Ag1 counts that element's sites, in the structure's order.", "The polarisation is averaged over about 0.1 eV.", "Moments that are too large can reverse the polarisation's sign, as they do in iron.", "With a U, an order of the d orbitals can distort a crystal far more than it really does."], "caution": "Some of these results are doubtful; see the notes after them.", "values": {"magnetic_order": "ferromagnetic", "kind_of_order_is_decided_in_this_method": false, "net_moment_μB_per_formula_unit": 3.79, "magnetisation_T": 0.15, "site_moments_μB": {"Ag1": -0.04, "Ag2": 0.11, "Ag3": 0.23, "Co": 2.66, "Br": 0.04, "Cl2": 0.12, "Cl3": 0.08, "Cl1": 0.08}, "spin_polarisation_at_fermi_level_percent": 16, "list_of_orders": [{"order": "parallel spins", "energy_meV_per_magnetic_atom": 0}, {"order": "spins opposed in all of the Co–Co pairs at 6.07 Å, none at 7.31 Å and all at 7.64 Å", "energy_meV_per_magnetic_atom": 4.2}, {"order": "spins opposed in all of the Co–Co pairs at 6.07 Å, all at 7.31 Å and none at 7.64 Å", "energy_meV_per_magnetic_atom": 4.3}, {"order": "parallel spins with another filling of the orbitals", "energy_meV_per_magnetic_atom": 9.2}]}, "structure": {"cell": {"a": 6.069, "b": 7.308, "c": 7.639, "alpha": 118.21, "beta": 95.69, "gamma": 91.26}, "sites": [["Ag", "1a", 0, 0, 0], ["Ag", "1e", 0.5, 0.5, 0], ["Ag", "1f", 0.5, 0, 0.5], ["Co", "1h", 0.5, 0.5, 0.5], ["Br", "2i", 0.2147, 0.1878, 0.8447], ["Cl", "2i", 0.2528, 0.1593, 0.3265], ["Cl", "2i", 0.267, 0.6747, 0.3691], ["Cl", "2i", 0.2999, 0.6314, 0.8002]], "relaxed_in": "r²SCAN+U (U = 2.3 eV on Co)", "starting_structure": "a calculated one from the Alexandria database"}, "ground_state": {"method": "r²SCAN+U", "program": "dft", "energy_above_hull_meV_per_atom": 51}, "notes_on_the_results": {"notes": ["By their coarse meshes of k-points, the list's energies can be several meV off.", "The crystal's relaxation began in space group C2/m with 12 atoms in the primitive cell, and didn't keep that symmetry.", "The magnetic order is undecided, since the lowest states are too close to rank with confidence. One of them has opposed spins and no net moment, and the values are for another.", "This is the lowest state found from 27 collinear starts. The list's distances and energies, per Co, are from rougher runs with fewer k-points, on one structure close to the final one. With the two compared states relaxed and with the full k-points, the best other state lies 2.9 meV per Co higher. The list leaves out further states, from +9.2 up.", "The electrons with a U may settle in several states, and this is the lowest that a search found in this cell. The orbitals with a U have less symmetry than the starting structure, and the atoms were free to follow.", "The crystal comes out as a metal with its U, which suits insulators: a U favours moments, and an order of charges or orbitals that would open a gap can be missed."]}}